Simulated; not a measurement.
{"material": "amorphous SiO₂/largely crystalline HfO₂ with an oxide layer of U", "family": "dipole layers between amorphous silica and largely crystalline hafnia", "design": {"dopant": "U", "codopant": null, "share": 50}, "added_cations_1e14_per_cm2": {"U": 7.26}, "method": "Learned potentials made this structure. NEP89 quenched the two films, and PET-MAD relaxed them, and then, with every mass set to 25 u, melted the middle of the stack at 5000 K, held it at 3200 K for 4.5 ps, cooled it to 1400 K in 9 ps and then to 100 K, and relaxed it. r²SCAN at 500 eV (PAW, Γ point, dipole correction) then relaxed it for up to 12 steps, towards 0.12 eV/Å. Atoms tagged 0 stayed where the potentials put them, and those tagged 2 moved as one body. The undoped stacks' and crystalline oxides' values were calculated beforehand in the DFT code, with the same PAW files. A threshold shift is the vacuum step of a blank, which is the same stack with a layer of HfO₂, less this stack's.", "check_against_measurements": "This method missed its check: for six elements, differences between mean shifts were 0.32 V off, where 0.25 was allowed and predicting no change gives 0.44. That supports a large change's direction, and not its size. The other quantities are unchecked. No measured shift was compared for U.", "limits": "There is no silicon channel, gate metal or fixed charge, and the layer was put at the interface by hand. The potentials have no explicit long-range electrostatics. PET-MAD's energies favour large dipoles more than r²SCAN's do, so it probably exaggerates differences between layers. The slab's free faces can set its gap. The melt's height is fixed by an assumed volume for each oxide, which the added thickness mostly repeats.", "note": "This is one small glass. Its step scatters from glass to glass by 0.6 to 1.2 V, depending on the layer, so only the mean of many is a prediction. A state's shares are as the DFT code divides it among the atoms, and another division would give other shares.", "zero_of_the_shifts": "The blank only adds HfO₂ to HfO₂, which should shift nothing, yet its vacuum step lies 0.26 ± 0.05 V from that of the stack with no layer, for an unknown cause. So the zero of these shifts is unsure by about that much, and those from the blank were mostly more negative than the measured ones.", "threshold_shift_of_all_cells_V": {"mean": -0.264, "standard_error": 0.067, "cells": 119, "mean_from_the_stack_with_no_layer": -0.005}, "r2SCAN": {"vacuum_step_hafnia_less_silica_eV": -1.304, "slab_gap_eV": 1.067, "highest_filled_state_shares": {"O": 0.92, "Si": 0.0, "Hf": 0.02, "U": 0.06}, "lowest_empty_state_shares": {"O": 0.08, "Si": 0.0, "Hf": 0.0, "U": 0.91}, "threshold_shift_V": -0.392, "largest_force_left_eV_per_angstrom": 0.211, "dopants": {"U": {"effective_coordination_number": 4.6, "oxygen_bond_angstrom": 2.018, "share_of_its_oxygens_on_Si": 0.32, "share_of_its_oxygens_on_Hf": 0.46}}, "Si_O_Si_bridges": 41, "oxygens_on_one_Si": 14, "O_O_bonds": 0}, "structure_from_the_learned_potentials": {"cell_angstrom": [10.5, 10.5, 31.0], "elements": "O O O O O Si Si O O O O O O O Si O O Si O O O Si Si Si Si O O Si O O O Si O Si O O O O O O O Si O O O Si O Si O O Si Si O O Si O Si O O Si Si O O O Si O Si O O Si O Si O O O O Hf Hf O Hf Hf O O O O O O O O Hf O O Hf Hf O Hf O Hf Hf O O O Hf O Hf Hf O Hf O Hf O O O O Hf O Hf Hf O Hf O Hf O Hf O O O O O O O O O O O O O O O Hf Hf Hf O O O O O O U O O O O U U U O O O O U O U O O O U O O O O O U O O O", "tags": "00010000110000011110000101110100111110010010011010111110110100111001111021121221221111122221212221111121122211212212122211121112221211222121211211111111111111111111111111111111", "positions_angstrom": [[8.595, 2.858, 5.47], [7.49, 2.323, 7.781], [4.572, 2.184, 8.065], [4.824, 4.967, 12.156], [8.938, 7.068, 8.722], [7.246, 3.088, 6.372], [4.482, 1.883, 6.476], [7.182, 4.684, 6.654], [6.822, 4.402, 14.206], [2.578, 1.158, 9.514], [0.291, 10.341, 8.135], [3.583, 8.041, 6.018], [9.866, 8.601, 6.429], [5.073, 6.066, 6.583], [10.054, 2.414, 6.073], [10.303, 4.893, 11.66], [2.199, 6.196, 12.11], [4.188, 1.594, 9.533], [4.574, 10.473, 13.83], [5.875, 2.416, 5.792], [7.478, 7.368, 6.62], [3.532, 6.531, 6.622], [8.811, 2.454, 8.703], [6.763, 8.274, 12.281], [6.568, 6.095, 7.157], [8.917, 3.752, 9.624], [5.156, 7.846, 12.279], [2.315, 3.65, 13.951], [2.935, 6.519, 8.143], [3.239, 4.625, 10.183], [10.207, 0.818, 5.735], [3.209, 9.513, 6.606], [7.886, 0.94, 19.769], [0.693, 9.031, 11.529], [2.431, 10.335, 15.41], [4.768, 9.327, 16.229], [8.913, 1.132, 9.583], [2.65, 5.409, 5.809], [6.499, 6.269, 8.778], [4.72, 2.619, 10.659], [4.184, 0.282, 6.231], [2.167, 3.931, 6.35], [1.042, 5.94, 9.725], [8.343, 9.506, 8.247], [10.048, 2.59, 7.683], [7.671, 6.83, 9.785], [2.991, 3.168, 12.543], [9.527, 10.202, 9.145], [7.96, 5.723, 10.899], [0.786, 3.398, 5.646], [3.946, 3.831, 11.401], [3.818, 9.574, 14.957], [2.138, 9.2, 10.702], [7.265, 8.106, 10.726], [0.785, 6.114, 11.309], [2.064, 4.099, 7.984], [3.015, 10.053, 9.645], [3.13, 5.014, 17.176], [1.741, 9.798, 6.011], [8.883, 4.429, 11.072], [8.673, 8.107, 7.453], [3.147, 9.31, 8.208], [0.091, 7.518, 11.565], [4.592, 0.036, 9.958], [6.123, 0.446, 13.673], [3.262, 2.797, 5.945], [2.335, 5.307, 9.055], [6.88, 9.838, 12.763], [8.548, 2.6, 14.572], [7.459, 3.133, 13.453], [10.062, 9.68, 10.558], [0.245, 10.005, 6.545], [3.85, 2.675, 25.463], [2.603, 5.86, 21.388], [2.698, 3.128, 21.262], [1.409, 2.674, 25.524], [3.669, 1.075, 21.447], [2.558, 4.424, 25.098], [9.058, 7.924, 23.509], [1.132, 4.401, 21.201], [10.47, 6.173, 23.999], [9.099, 9.679, 25.459], [5.161, 2.705, 21.778], [7.819, 2.61, 21.546], [2.376, 8.143, 17.256], [8.758, 5.643, 15.847], [7.49, 7.334, 13.391], [9.098, 2.678, 25.462], [6.657, 2.676, 25.516], [2.557, 0.924, 25.097], [6.338, 0.926, 23.698], [7.953, 6.616, 21.186], [7.804, 4.425, 25.09], [8.9, 10.167, 18.448], [1.408, 9.672, 25.522], [10.471, 2.676, 23.993], [9.061, 0.932, 23.506], [4.002, 7.769, 21.313], [6.368, 2.404, 19.993], [2.122, 2.528, 18.201], [5.378, 6.692, 14.866], [6.662, 0.631, 15.219], [2.557, 7.922, 25.099], [2.341, 2.686, 15.286], [4.26, 4.546, 20.995], [5.219, 6.176, 23.989], [6.334, 4.426, 23.699], [7.805, 7.925, 25.091], [4.532, 9.64, 21.965], [10.091, 4.778, 18.151], [3.81, 0.926, 23.512], [10.339, 0.44, 19.63], [6.658, 6.176, 25.515], [3.851, 9.678, 25.469], [9.689, 7.87, 21.167], [3.809, 7.93, 23.512], [1.54, 9.719, 19.121], [7.807, 0.926, 25.089], [1.086, 0.925, 23.708], [10.473, 9.673, 23.992], [5.727, 1.442, 17.813], [8.347, 4.575, 21.472], [5.152, 6.203, 21.911], [5.22, 2.676, 23.99], [4.604, 3.387, 19.23], [5.09, 3.28, 16.143], [0.02, 2.677, 21.918], [1.084, 4.426, 23.712], [1.41, 6.173, 25.53], [3.853, 6.176, 25.466], [2.114, 0.242, 20.732], [6.658, 9.676, 25.517], [0.165, 9.643, 17.481], [3.244, 0.213, 18.078], [9.055, 4.432, 23.507], [3.806, 4.43, 23.509], [9.099, 6.175, 25.47], [9.948, 9.724, 21.914], [1.086, 7.92, 23.71], [9.33, 1.146, 21.293], [5.219, 9.677, 23.993], [0.034, 2.51, 15.17], [8.608, 8.488, 19.592], [6.335, 7.927, 23.7], [8.592, 1.015, 16.986], [10.443, 0.576, 15.034], [5.726, 8.127, 20.089], [3.176, 8.187, 14.334], [3.595, 2.959, 17.296], [0.87, 9.483, 13.047], [5.097, 0.731, 20.07], [0.8, 7.989, 19.922], [6.619, 4.545, 20.339], [2.393, 6.534, 18.356], [7.123, 2.202, 16.442], [7.181, 6.303, 15.276], [0.595, 6.325, 17.422], [9.672, 4.163, 20.075], [3.043, 5.071, 14.34], [3.307, 8.606, 19.581], [0.738, 9.252, 15.285], [6.39, 6.74, 17.352], [6.944, 6.838, 19.294], [1.382, 4.837, 19.247], [8.475, 5.949, 18.569], [9.785, 8.181, 15.185], [3.92, 6.529, 13.233], [8.218, 3.393, 12.082], [7.508, 3.443, 17.804], [4.155, 6.093, 19.425], [6.792, 9.446, 18.058], [10.339, 5.982, 21.893], [4.96, 9.918, 18.287], [0.715, 3.713, 13.762], [10.274, 3.33, 16.885], [6.356, 1.962, 13.123]]}, "structure_after_r2SCAN": {"cell_angstrom": [10.5, 10.5, 31.0], "elements": "O O O O O Si Si O O O O O O O Si O O Si O O O Si Si Si Si O O Si O O O Si O Si O O O O O O O Si O O O Si O Si O O Si Si O O Si O Si O O Si Si O O O Si O Si O O Si O Si O O O O Hf Hf O Hf Hf O O O O O O O O Hf O O Hf Hf O Hf O Hf Hf O O O Hf O Hf Hf O Hf O Hf O O O O Hf O Hf Hf O Hf O Hf O Hf O O O O O O O O O O O O O O O Hf Hf Hf O O O O O O U O O O O U U U O O O O U O U O O O U O O O O O U O O O", "tags": "00010000110000011110000101110100111110010010011010111110110100111001111021121221221111122221212221111121122211212212122211121112221211222121211211111111111111111111111111111111", "positions_angstrom": [[8.595, 2.858, 5.47], [7.49, 2.323, 7.781], [4.572, 2.184, 8.065], [4.89, 4.956, 12.102], [8.938, 7.068, 8.722], [7.246, 3.088, 6.372], [4.482, 1.883, 6.476], [7.182, 4.684, 6.654], [6.993, 4.692, 14.021], [2.573, 1.165, 9.504], [0.291, 10.341, 8.135], [3.583, 8.041, 6.018], [9.866, 8.601, 6.429], [5.073, 6.066, 6.583], [10.054, 2.414, 6.073], [10.312, 4.855, 11.662], [2.238, 6.115, 12.149], [4.188, 1.582, 9.522], [4.538, 10.6, 13.77], [5.875, 2.416, 5.792], [7.478, 7.368, 6.62], [3.532, 6.531, 6.622], [8.811, 2.454, 8.703], [6.725, 8.447, 12.092], [6.568, 6.095, 7.157], [8.873, 3.758, 9.625], [5.166, 7.85, 12.144], [2.413, 3.707, 13.973], [2.935, 6.519, 8.143], [3.275, 4.633, 10.156], [10.207, 0.818, 5.735], [3.209, 9.513, 6.606], [8.066, 0.327, 19.93], [0.678, 9.019, 11.512], [2.461, 10.175, 15.416], [4.891, 9.157, 15.946], [8.939, 1.137, 9.595], [2.65, 5.409, 5.809], [6.499, 6.269, 8.778], [4.72, 2.597, 10.66], [4.184, 0.282, 6.231], [2.167, 3.931, 6.35], [1.062, 5.945, 9.759], [8.343, 9.506, 8.247], [10.048, 2.59, 7.683], [7.681, 6.812, 9.765], [2.988, 3.221, 12.524], [9.527, 10.202, 9.145], [7.985, 5.746, 10.926], [0.786, 3.398, 5.646], [3.958, 3.828, 11.37], [3.841, 9.545, 14.802], [2.122, 9.221, 10.712], [7.257, 8.146, 10.591], [0.813, 6.069, 11.349], [2.064, 4.099, 7.984], [3.002, 10.06, 9.635], [3.505, 4.646, 17.123], [1.741, 9.798, 6.011], [8.874, 4.413, 11.085], [8.673, 8.107, 7.453], [3.147, 9.31, 8.208], [0.156, 7.486, 11.645], [4.579, 0.025, 9.956], [6.097, 0.528, 13.52], [3.262, 2.797, 5.945], [2.335, 5.307, 9.055], [6.69, 10.055, 12.369], [8.527, 2.701, 14.677], [7.483, 3.25, 13.512], [10.026, 9.614, 10.548], [0.245, 10.005, 6.545], [4.147, 2.305, 25.407], [2.952, 5.503, 21.211], [2.995, 2.773, 21.172], [1.705, 2.304, 25.468], [3.981, 0.665, 21.364], [2.854, 4.054, 25.042], [9.355, 7.553, 23.453], [1.448, 4.034, 21.146], [10.766, 5.803, 23.943], [9.395, 9.309, 25.404], [5.431, 2.253, 21.739], [8.142, 2.229, 21.499], [3.459, 7.435, 17.233], [8.934, 5.803, 15.591], [7.531, 7.683, 13.277], [9.395, 2.308, 25.406], [6.953, 2.306, 25.461], [2.853, 0.553, 25.041], [6.634, 0.556, 23.643], [8.172, 6.185, 21.093], [8.1, 4.055, 25.035], [9.02, 9.748, 18.456], [1.705, 9.302, 25.466], [10.768, 2.305, 23.938], [9.357, 0.562, 23.45], [4.357, 7.414, 21.294], [6.677, 1.956, 20.029], [2.428, 2.106, 17.999], [5.506, 6.811, 14.731], [6.902, 0.31, 14.918], [2.854, 7.552, 25.044], [2.454, 2.649, 15.203], [4.608, 4.142, 20.937], [5.516, 5.806, 23.933], [6.63, 4.056, 23.644], [8.101, 7.555, 25.036], [4.886, 9.307, 21.875], [10.372, 4.673, 18.163], [4.107, 0.556, 23.456], [10.504, 0.129, 19.536], [6.954, 5.806, 25.459], [4.147, 9.308, 25.413], [9.838, 7.469, 21.139], [4.105, 7.56, 23.456], [1.638, 9.374, 19.271], [8.104, 0.556, 25.033], [1.382, 0.555, 23.652], [10.769, 9.303, 23.937], [5.301, 0.949, 17.2], [8.646, 4.191, 21.451], [5.48, 5.833, 21.861], [5.516, 2.305, 23.934], [4.885, 2.979, 19.143], [5.726, 3.105, 16.136], [0.294, 2.336, 21.847], [1.38, 4.056, 23.656], [1.707, 5.803, 25.474], [4.15, 5.806, 25.41], [2.324, -0.111, 20.797], [6.955, 9.306, 25.461], [0.384, 9.276, 17.41], [3.201, -0.491, 18.004], [9.352, 4.061, 23.451], [4.103, 4.06, 23.454], [9.395, 5.805, 25.415], [10.196, 9.33, 21.832], [1.382, 7.55, 23.655], [9.605, 0.756, 21.287], [5.516, 9.306, 23.938], [0.079, 2.643, 15.133], [8.755, 7.962, 19.39], [6.632, 7.557, 23.644], [8.73, 0.521, 16.888], [10.581, 0.71, 14.965], [5.986, 7.831, 19.946], [3.2, 8.194, 14.09], [3.938, 2.674, 17.182], [0.782, 9.515, 13.039], [5.244, 0.368, 19.773], [0.876, 7.622, 19.899], [6.864, 4.098, 20.378], [2.819, 6.148, 18.423], [7.215, 1.668, 16.429], [7.36, 6.513, 15.097], [0.974, 6.16, 17.431], [9.99, 3.917, 20.032], [3.25, 5.08, 14.367], [3.371, 8.093, 19.674], [0.633, 9.306, 15.22], [6.651, 6.744, 17.248], [7.061, 6.365, 19.22], [1.706, 4.502, 19.174], [8.44, 5.295, 18.371], [9.503, 8.49, 15.175], [4.025, 6.514, 13.17], [8.253, 3.355, 12.111], [7.51, 2.443, 18.18], [4.715, 5.685, 19.37], [6.881, 9.377, 17.894], [10.625, 5.648, 21.844], [4.992, 9.419, 18.064], [0.823, 3.966, 13.883], [10.311, 3.221, 16.93], [6.293, 2.131, 13.269]]}, "run_times": ["melt and quench of 2 cells with the learned potential PET-MAD, 64 runs (176 atoms): 2,322 to 5,152 s each on 4 vCPUs (AMD EPYC, Intel Xeon).", "r²SCAN relaxation, 127 runs (176 atoms): 468 to 9,899 s each on 16 vCPUs (AMD EPYC, Intel Xeon).", "HSE06 single point, 4 runs (176 atoms): 691 to 1,403 s each on 16 vCPUs (AMD EPYC, Intel Xeon)."]}